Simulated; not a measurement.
{"formula": "Co2FeGa", "space_group": "Fm-3m", "property": "relaxed structure and ground state", "method": {"name": "MS2", "program": "VASP 6.6.1", "in_general": "The crystal is relaxed with density functional theory in VASP, a plane-wave PAW code, using MS2, a meta-GGA functional, with spin. DFT starts from a learned potential's guess (PET-MAD or PET-OMat) where that lies near the starting structure, and from the starting structure too where the guess goes far. A few collinear magnetic orders are tried wherever a moment survives, and the relaxation keeps the starting symmetry unless such an order lowers it. All this is at 0 K, for perfectly ordered crystals, without zero-point energy, spin–orbit coupling, a Hubbard U or long-range dispersion forces. VASP gives the energies, forces and stresses, and our own optimiser moves the atoms and the cell, with the stress corrected for the finite cutoff. In our tests, runs on one structure settled in states up to 0.17 eV per atom apart, and volumes were up to 8% too small.", "caveats": ["In our tests on magnetic metals, MS2's runs in VASP on one structure settled in states up to 0.17 eV per atom apart."]}, "values": {"volume_Å3_per_atom": 11.31, "density_g_per_cm3": 8.93, "formation_energy_eV_per_atom": -0.286, "band_gap_eV": 0.0, "magnetic_order": "ferromagnetic", "net_spin_moment_μB_per_formula_unit": 5.0, "largest_atomic_spin_moment_μB": 2.75}, "structure": {"cell": {"a": 5.657}, "sites": [["Co", "8c", 0.25, 0.25, 0.25], ["Fe", "4a", 0, 0, 0], ["Ga", "4b", 0.5, 0.5, 0.5]], "relaxed_in": "MS2", "starting_structure": "a measured one from the Crystallography Open Database", "before_relaxation": {"space_group": "Fm-3m", "cell": {"a": 5.737}, "sites": [["Co", "8c", 0.25, 0.25, 0.25], ["Fe", "4a", 0, 0, 0], ["Ga", "4b", 0.5, 0.5, 0.5]]}}, "measured": ["Measured at an unlisted temperature: a = 5.737 Å (Buschow et al., Journal of Magnetism and Magnetic Materials 38, 1, 1983; COD 1524168). The relaxed volume is 4.1% smaller."], "notes_on_the_results": {"notes": ["Relaxed Co₂FeGa: space group Fm-3m, 4 atoms in the primitive cell, 11.31 Å³ per atom, 8.93 g/cm³", "Neighbours: Co has 4 Ga at 2.45 Å, 4 Fe at 2.45 Å and 6 Co at 2.83 Å. Fe has 8 Co at 2.45 Å and 6 Ga at 2.83 Å. Ga has 8 Co at 2.45 Å and 6 Fe at 2.83 Å. The shortest Fe–Fe distance is 4.00 Å and Ga–Ga 4.00 Å.", "Formation energy: −0.286 eV per atom, from ferromagnetic fcc Co (space group Fm-3m, not its usual form), ferromagnetic bcc Fe (space group Im-3m) and α-Ga (space group Cmce).", "Magnetism: ferromagnetic, with a net moment of 5.00 μB per formula unit (μ₀M = 1.288 T). The moments within atomic spheres, whose radii are about 0.4 of each atom's shortest bond and so grow with it, are Co 1.24, Fe 2.75, Ga −0.05 μB.", "This is the lowest state found from nine collinear starts. On the structure relaxed from parallel spins, rougher runs with fewer k-points give the states these energies in meV per Co or Fe atom, by the share of pairs that are opposed: parallel, 0; 1/4 of Co–Fe at 2.45 Å and half of Co–Co at 2.83 Å, +109; 1/4 of Co–Fe at 2.45 Å and 1/3 of Co–Co at 2.83 Å, +117; Co opposed to Fe (all of Co–Fe at 2.45 Å and none of Co–Co at 2.83 Å) (0.8 μB on Fe), +250. With each relaxed and with the full k-points, the best other state lies 107 meV per Co or Fe atom higher. The list leaves out further states, from +196 up.", "Band gap (MS2): none, so it is a metal. The density of states at the Fermi level, averaged over about 0.1 eV, is 0.21 per eV per atom. Its spin polarisation is 100%, in favour of the majority spin. It is a half-metal: the minority spin has a gap of 0.93 eV, with the Fermi level 0.21 eV above the gap's lower edge."]}, "run_times": {"this_calculation": ["VASP, MS2 single point, 9 runs (light settings): from 91 s (4 atoms, 8×8×8 k-mesh, spin-polarised) to 67 min (8 atoms, 256 k-points, spin-polarised) on 4 vCPUs, summing to 1.8 h.", "VASP, MS2 single point, 2 runs (spin-polarised): 8.5 min (8 atoms, 500 k-points) and 14 min (16 atoms, 128 k-points, light settings) on 16 vCPUs (AMD EPYC).", "The learned potential PET-OMat, finite-difference Hessian to precondition DFT's relaxation, 5 runs: from 7 s (4 atoms) to 8 s (8 atoms) on 4 vCPUs (Intel Xeon), summing to 37 s.", "VASP, MS2 relaxation, 5 runs (spin-polarised): from 3.8 min (4 atoms, 432 k-points, 2 steps) to 34 min (8 atoms, 216 k-points, 6 steps) on 16 vCPUs, summing to 81 min.", "VASP, MS2 single point with band energies (4 atoms, 13×13×13 k-mesh, bands at 144 k-points, spin-polarised): 9.7 min on 16 vCPUs (AMD EPYC).", "Together these used 38 vCPU-hours."]}}